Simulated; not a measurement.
{"formula": "Sc2PdAl3", "space_group": "P6_3/mmc", "property": "magnetic ordering temperature, exchange couplings and magnons", "method": {"name": "r²SCAN linear response, with a classical Monte Carlo", "program": "The DFT code and UppASD 6.0.2"}, "notes": ["The spins are turned slightly, with all the electrons free to relax, and the energy is mapped on E = −Σ J e·e over pairs of unit vectors, so a positive J favours parallel spins.", "The Curie–Weiss temperature is much rougher than an ordering temperature, and can have the wrong sign where couplings compete.", "A coupling's neighbours are the number of such pairs that an atom of its first site has, on average."], "caution": "Some of these results are doubtful; see the notes after them.", "structure": {"cell": {"a": 5.349, "c": 8.447}, "sites": [["Sc", "4f", "1/3", "2/3", 0.0642], ["Pd", "2a", 0, 0, 0], ["Al", "6h", 0.8315, 0.663, 0.25]], "relaxed_in": "r²SCAN", "starting_structure": "a calculated one from the Open Quantum Materials Database"}, "values": {"curie_temperature_K": 143, "mean_field_temperature_K": 239, "curie_weiss_temperature_K": 239, "model_keeps_the_order": true, "magnon_bandwidth_meV": 448, "mean_spins_with_what_they_induce_μB": {"Sc": 0.53}, "chief_couplings": [{"pair": "Sc–Sc", "distance_Å": 3.14, "neighbours": 1, "J_meV": 31.6}, {"pair": "Sc–Sc", "distance_Å": 3.27, "neighbours": 3, "J_meV": 7.2}, {"pair": "Sc–Sc", "distance_Å": 5.23, "neighbours": 6, "J_meV": -0.7}, {"pair": "Sc–Sc", "distance_Å": 5.31, "neighbours": 1, "J_meV": 2.5}, {"pair": "Sc–Sc", "distance_Å": 5.35, "neighbours": 6, "J_meV": 0.7}, {"pair": "Sc–Sc", "distance_Å": 6.2, "neighbours": 6, "J_meV": -0.9}, {"pair": "Sc–Sc", "distance_Å": 6.27, "neighbours": 3, "J_meV": 1.3}]}, "ground_state": {"method": "r²SCAN", "program": "dft", "energy_above_hull_meV_per_atom": 0, "magnetic_order": "ferromagnetic", "kind_of_order_is_decided_in_this_method": false}, "notes_on_the_results": {"notes": ["In this calculation it is a metal.", "All of one atom's couplings add up to: Sc +61.8 meV. The model fades them out between 12 and 24 Å, and each sum is of the faded ones, though the chief couplings are given whole.", "In the model this order is stable against every small turn, so no spiral, canting or other order lies lower.", "Moments this small change their size as they turn, which the model leaves out, so the temperatures may be wrong by a factor of two or more.", "The magnons are from linear spin-wave theory without anisotropy, and the stiffness D of ħω = Dq² is 321 meV Å², the geometric mean of three principal values that run from 280 to 430. That is an exchange stiffness A of 1.3 pJ/m. But the long waves depend too much on distant couplings for that to be given as a value. The higher magnons would be broadened by the electrons' spin flips. The model holds these small moments at a fixed size, so its magnons may be far off.", "The response is on a k-mesh of 486 points, with a smearing of 0.1 eV.", "A metal's distant couplings converge slowly. In our test on 142 metals of up to 16 atoms, by the force theorem, a k-mesh 1.5 times as fine, with the couplings faded out by 36 Å, changed the mean-field temperature by a median 1%. It changed those stiffnesses and magnon speeds that we would give as values by a median 3%, and one in ten by over 14%, and it reversed the order's stability against small turns in 9 of the metals.", "The remaining notes are on the crystal's structure and ground state.", "The magnetic order is undecided, since the lowest states are too close to rank with confidence. DFT often gives a metal weak moments that the real one lacks, so this one's may not be real."]}, "run_times": {"this_property": ["r²SCAN single point (12 atoms, 100 k-points, spin-polarised, light settings): 12 s on 4 vCPUs (AMD EPYC).", "r²SCAN single point with exchange couplings (12 atoms, 486 k-points, spin-polarised): 12 min on 8 vCPUs (Intel Xeon).", "UppASD, classical Heisenberg Monte Carlo temperature scan with the model's ground state and spin waves (4 spins and 2,210 couplings per cell, supercells of some thousands of spins): 7.6 min on 2 vCPUs (Intel Xeon).", "Together these used 1.8 vCPU-hours."]}}